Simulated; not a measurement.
{"formula": "PaH3F9", "space_group": "Cc", "property": "orbital make-up of the electronic states", "method": {"name": "r²SCAN+rVV10, with Löwdin's projections of the states", "program": "our DFT code", "known_error": "In our tests on 61 crystals, our DFT code and VASP agreed within 0.05 eV on a centre and 1 point on a share nine times in ten, but another choice of orbitals often changes a share by 10 to 60% of itself, and typically moves a centre by 0.1 eV, or by 0.3 for an early metal's d and 0.7 for a metal's p."}, "notes": ["Our DFT code projects the states on free atoms' orbitals, made orthogonal by Löwdin's method, and our own script averages over energy, so counts and shares are approximate.", "A shell's centre is the mean energy of the middle 80% of its filled states, over all its element's atoms, and its marks are the means around their 10% and 90% points. Its count includes its share of the bonds, so a formally empty shell has one too.", "What a shell has below the lowest energy that is counted, as in the 2s bands of N, O and F, is left out, so its count can be short.", "Energies are from the valence-band top, and states are counted down to −12 eV. A shell may have gaps between its marks, so its centre is a mean and needn't be a level. Weight in a distant band can pull a mark far out, and the centre too.", "In reality the 5f states of Pa are much changed by spin–orbit coupling and by correlation, which are left out, so their figures are only a rough guide.", "The shares of the highest filled and the lowest empty state are means over any states that are degenerate with them. Those within 0.3 eV can differ, since a flatter band nearby can outweigh that state.", "The rest of the states lies in shells that aren't named, such as most elements' outer s, or in no orbital, as between the atoms. Most metals' empty p shells aren't projected on, so their neighbours' counts and shares take in part of that weight.", "The d shell of Pa is wide enough to take in part of the neighbours' states, so its weight in the filled states can be too high.", "The remaining notes are on the crystal's structure and ground state.", "Few compounds of Pa have been made, so a missing competing phase is likelier than usual.", "Where the moments lie on non-metals, the gap in r²SCAN+rVV10 can be far narrower than a hybrid functional's.", "With spin–orbit coupling a gap in r²SCAN+rVV10 is usually too narrow, so it needn't be nearer the real one than the gap without.", "r²SCAN+rVV10 can choose the wrong magnetic order, or give one to a crystal that really has none."], "caution": "The crystal's structure or ground state is in some doubt; see the notes after the results.", "values": {"filled_shells": {"Pa 6d": {"electrons_per_atom": 1.2, "centre_eV": -2.62, "lower_mark_eV": -4.0, "upper_mark_eV": -1.6}, "Pa 5f": {"electrons_per_atom": 1.3, "centre_eV": -1.59, "lower_mark_eV": -2.7, "upper_mark_eV": -0.5}, "H 1s": {"electrons_per_atom": 0.3, "centre_eV": -5.7, "lower_mark_eV": -6.4, "upper_mark_eV": -4.4}, "F 2p": {"electrons_per_atom": 5.4, "centre_eV": -1.71, "lower_mark_eV": -4.3, "upper_mark_eV": -0.5}}, "shares_within_0.3_eV_of_the_valence_band_top_percent": {"F 2p": 85, "Pa 5f": 5, "the rest": 9}, "shares_within_0.3_eV_of_the_conduction_band_bottom_percent": {"F 2p": 97, "Pa 5f": 1, "the rest": 1}, "shares_of_the_highest_filled_state_percent": {"F 2p": 86, "Pa 5f": 5, "the rest": 9}, "shares_of_the_lowest_empty_state_percent": {"F 2p": 97, "Pa 5f": 1, "the rest": 2}, "other_spins_edge_below_the_valence_band_top_eV": 0.03, "other_spins_edge_above_the_conduction_band_bottom_eV": 2.71, "top_and_bottom_have_opposite_spins": false}, "structure": {"cell": {"a": 12.86, "b": 8.001, "c": 8.52, "beta": 126.74}, "sites": [["Pa", "4a", 0, 0.0675, 0], ["H", "4a", 0.0281, 0.4025, 0.8411], ["H", "4a", 0.0886, 0.4077, 0.2674], ["H", "4a", 0.1873, 0.269, 0.6499], ["F", "4a", 0.0707, 0.2298, 0.2468], ["F", "4a", 0.0899, 0.4699, 0.7712], ["F", "4a", 0.1201, 0.1535, 0.6619], ["F", "4a", 0.1719, 0.1172, 0.048], ["F", "4a", 0.2361, 0.3577, 0.6316], ["F", "4a", 0.3156, 0.3587, 0.375], ["F", "4a", 0.4004, 0.2951, 0.8758], ["F", "4a", 0.4808, 0.147, 0.3895], ["F", "4a", 0.4436, 0.4541, 0.2011]], "relaxed_in": "r²SCAN+rVV10", "starting_structure": "a calculated one from the Alexandria database"}, "ground_state": {"method": "r²SCAN+rVV10", "program": "our DFT code", "energy_above_hull_meV_per_atom": 88, "magnetic_order": "ferromagnetic", "kind_of_order_is_decided_in_this_method": false}, "notes_on_the_results": {"notes": ["The remaining notes are on the crystal's structure and ground state.", "The crystal's relaxation moved far from the starting structure.", "The magnetic order is undecided, since the lowest states are too close to rank with confidence."]}, "run_times": {"this_property": ["Our DFT code, r²SCAN+rVV10 single point with density of states (26 atoms, 5×5×5 k-mesh, 10×10×10 k-mesh for the density of states, spin-polarised): 7.7 min on 16 vCPUs (Intel Xeon)."]}}